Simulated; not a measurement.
{"formula": "FeV2O4", "space_group": "Fd-3m", "property": "the elastic constants, and the bulk, shear and Young's moduli", "method": {"name": "small strains, starting from the crystal as relaxed in LAK", "program": "VASP 6.6.1", "run_in": "LAK", "as_run": ["VASP strained the relaxed crystal, in LAK."], "in_general": "The cell is strained slightly along each independent direction, its atoms are relaxed, and the elastic constants are read from the stresses, in the ground state's own method and magnetic order. The moduli are Hill's means for a dense polycrystal at 0 K. They say how a perfect crystal gives at first, and nothing of when it yields or breaks. Our DFT code, VASP or ABINIT gives the forces and stresses, and our own scripts fit the constants to them. Outside our DFT code they also relax the atoms, and they correct VASP's stress for its cutoff."}, "notes": ["VASP strained the relaxed crystal, in LAK."], "values": {"bulk_modulus_in_GPa": 194, "shear_modulus_in_GPa": 75, "Young's_modulus_in_GPa": 199}, "structure": {"origin_choice": 2, "cell": {"a": 8.476}, "sites": [["Fe", "8a", 0.125, 0.125, 0.125], ["V", "16d", 0.5, 0.5, 0.5], ["O", "32e", 0.2561, 0.2561, 0.2561]], "relaxed_in": "LAK", "starting_structure": "a measured one from the Crystallography Open Database"}, "notes_on_the_results": {"notes": ["Elastic constants in GPa (atoms relaxed under strains of about 1%, averaged over magnetic domains): C₁₁ = 287, C₁₂ = 148, C₄₄ = 78.9.", "A polycrystal, by Hill's mean: bulk modulus 194 GPa, shear modulus 75.0 GPa, Young's modulus 199 GPa, Poisson's ratio 0.33."]}, "run_times": {"this_calculation": ["The learned potential PET-OMat, finite-difference Hessian to precondition DFT's relaxation, 5 runs (14 atoms): 10 to 17 s each on 4 vCPUs (Intel Xeon), summing to 63 s.", "VASP, LAK relaxation in a fixed cell for the elastic constants, 2 runs (14 atoms, 7×7×7 k-mesh, spin-polarised, 7 steps): 44 to 62 min each on 32 vCPUs.", "VASP, LAK relaxation in a fixed cell for the elastic constants, 3 runs (14 atoms, 7×7×7 k-mesh, spin-polarised): from 23 min (4 steps) to 63 min (9 steps) on 16 vCPUs (Intel Xeon), summing to 2.4 h.", "Together these used 94 vCPU-hours."]}}